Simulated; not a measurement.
{"formula": "Fe2Cl3F", "space_group": "C2/m", "property": "refractive index and optical absorption", "method": {"name": "r²SCAN+U+rVV10 by independent particles, moved to HSE06's gap, without excitons, local fields, phonons or spin–orbit coupling", "program": "dft", "known_error": "We have no test on magnets, and in our tests on 54 other crystals with direct gaps over 1.2 eV, it missed the refractive index measured below the gap by 3% on average."}, "notes": ["In a magnet one shift for all transitions is crude, and those within an ion's own shell, which colour many such crystals, are missing. Local fields would lower the index and the absorption most for light polarised perpendicular to its layers. In our tests on four layered semiconductors, that index less the one within the layers was 0.2 to 0.6 too high, so a large birefringence may be half the real one, and a small one many times too small or of the wrong sign.", "The onsets share the error of HSE06's gap. In our tests on 44 magnetic insulators of 3d metals, HSE06 missed the measured gap, mostly an edge of absorption, by 0.7 eV on average, and was usually too wide.", "The remaining notes are on the crystal's structure and ground state.", "In our tests on five chlorides and bromides, the gap in r²SCAN with a U was up to 1.5 eV too narrow. We have tested no fluoride, whose gap may be several eV too narrow.", "r²SCAN+U+rVV10 can choose the wrong magnetic order, or give one to a crystal that really has none."], "values": {"refractive_index_at_long_wavelengths": 1.75, "electronic_permittivity": 3.08, "refractive_index_at_589_nm": 1.78, "refractive_index_at_589_nm_by_polarisation": {"nearly perpendicular to the bc plane": 1.75, "along b": 1.79, "at 10° from c": 1.81}, "birefringence_at_long_wavelengths": 0.046, "birefringence_at_589_nm": 0.053, "abbe_number": 35, "onset_of_direct_absorption_at_1_per_μm_eV": 3.71, "onset_above_band_gap_eV": 0.05, "onset_of_direct_absorption_at_10_per_μm_eV": 5.93, "direct_absorption_at_589_nm_per_μm": 0, "efficiency_of_an_ideal_solar_cell_0.5_μm_thick_by_direct_absorption_percent": 0.3}, "structure": {"cell": {"a": 15.588, "b": 3.539, "c": 11.551, "beta": 126.31}, "sites": [["Fe", "4i", 0.2238, 0, 0.3527], ["Fe", "4i", 0.274, 0, 0.8909], ["Cl", "4i", 0.1304, 0, 0.919], ["Cl", "4i", 0.146, 0, 0.4838], ["Cl", "4i", 0.3936, 0, 0.8176], ["F", "4i", 0.2852, 0, 0.2364]], "relaxed_in": "r²SCAN+U+rVV10 (U = 2.5 eV on Fe)", "starting_structure": "a calculated one from the Alexandria database"}, "ground_state": {"method": "r²SCAN+U+rVV10", "program": "dft", "energy_above_hull_meV_per_atom": 46, "magnetic_order": "antiferromagnetic"}, "notes_on_the_results": {"notes": ["Every transition is moved up by 0.61 eV, which makes the least direct gap 3.70 eV, as in HSE06. The band gap in HSE06 is 3.66 eV, and without phonons nothing is absorbed between the two.", "The transition across r²SCAN+U+rVV10's least direct gap is weak: its Kane energy 2|p|²/m is 0.02 eV, as a mean over polarisations. That is summed over the 2 transitions within about 0.03 eV of the lowest. The first transition at that point whose mean Kane energy is 1 eV or more lies 2.85 eV higher.", "Some polarisation reaches 1 per μm at 3.70 eV, and at 4.68 eV all of them do, a spread of 0.97 eV. The first polarisation lies along b and the last nearly perpendicular to the bc plane, 90° apart. In between, the strongest absorption falls back to 1.2 per μm, at 3.78 eV.", "Up to 11 eV, the mean ε₂, smoothed by 0.1 eV, has peaks of 3.7 at 9.4 eV and 4.1 at 10.6 eV."]}, "run_times": {"this_property": ["HSE06 single point with band energies, 2 runs (24 atoms, 12 k-points, bands at 5 k-points, spin-polarised): 2.1 to 2.2 min each on 16 vCPUs (Intel Xeon).", "PBEsol+U single point, 2 runs (24 atoms, 12 k-points, spin-polarised): 21 to 45 s each on 4 vCPUs (Intel Xeon).", "PBEsol+U search for the lowest filling of the orbitals (24 atoms, 12 k-points, spin-polarised, light settings): 16 min on 4 vCPUs (Intel Xeon).", "r²SCAN+U+rVV10 single point with independent-particle optics (24 atoms, 96 k-points, 257 bands, k·p interpolation between the k-points, spin-polarised): 1.7 min on 16 vCPUs (AMD EPYC).", "r²SCAN+U+rVV10 single point with independent-particle optics (24 atoms, 96 k-points, 1 k-point for the optics, 85 empty bands, spin-polarised): 2.2 min on 16 vCPUs (Intel Xeon).", "Together these used 3.3 vCPU-hours."]}}